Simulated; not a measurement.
{"step": "Al(Me-amd)I2* → AlI2* + Me-amd*", "abbreviations": {"Me-amd": "N,N'-dimethylacetamidinate, C4H9N2"}, "face": "Ni₂Al₃(10-11)", "about": "Part of a network of reactions for the thermal atomic layer deposition of Ni2Al3 on itself. The slab was cut from the crystal at rev-vdW-DF2's lattice (a = 4.023, c = 4.895 Å), and is 8.5 Å thick, with its lowest 56% of atoms held and Al outermost. In rev-vdW-DF2 it had the lowest surface energy of 27 endings of 9 low-index faces that aren't polar, each in its smallest cell, at chemical potentials midway between those of the film's equilibria with its two neighbouring solids. In rev-vdW-DF2's tests of this slab with Cl, CO and an adatom, a finer k-mesh than the energies' moved an energy of adsorption by up to 0.01 eV (0.9%), a wider cell (where the site was the same) by 0.01 eV (0.9%), and more held layers by 0.04 eV (2.9%), where the percentages are of those energies' mean size.", "method": "Plane-wave PAW DFT in our DFT code. rev-vdW-DF2 made the structures and vibrations, from starts that learned potentials proposed, and r²SCAN+rVV10, optB88-vdW and RPBE are single points on those structures. optB88-vdW is close kin to rev-vdW-DF2, so their agreement shows little, and RPBE has no dispersion, so it binds large fragments too weakly. A star marks what is adsorbed. Each fragment is alone in its cell on a clean face, where a film that grows is crowded and rough. Energies are electronic, with no zero-point energy unless they say so. The slab is Al60Ni30, with its lowest 50 atoms held, in a cell of 1.21 nm² by 25 Å, with a dipole correction. Its k-mesh is 2×2 shifted for structures and 3×3 for energies, which are extrapolated from a Gaussian smearing of 0.2 eV. Each energy had a search for lower electronic states. rev-vdW-DF2's also tested for a magnet, and the other methods have spin only where it found one. Wavenumbers are with the slab held still, so by the reduced mass the stretch of a bond to one of its atoms is too low, by up to about half where that atom is much the lighter. Reactants and products are each at their lowest found, and apart, from runs that aren't among those timed here. Free molecules and solids were relaxed in rev-vdW-DF2 too, in cells and meshes of their own, and each method has one cutoff for them and the slab. Atoms count as bonded within 1.22 times the sum of their covalent radii plus 0.1 Å, and hollows of different stacking aren't told apart.", "search": "The learned potential PET-MAD began 32 scans, and refined the lowest, which it also tried at 24 other places. Another learned potential climbed from 32 copies of the lowest tops. DFT tried 1 of the lowest paths, and a lower one may exist. Moves between sites and conformers are taken to be faster than the step. One calculator jumped between all these structures, which is the likely cause of any warning on its trajectory's energy.", "known_errors": ["Against 15 barriers of small molecules on Ru, Rh, Ir and NiAl, derived from measurements (three are those of functionals that match molecular beams, one of them RPBE), the mean absolute error was 0.41 eV (46% of the mean size) in rev-vdW-DF2, 0.50 (55%) in r²SCAN+rVV10, 0.35 (39%) in optB88-vdW and 0.16 (18%) in RPBE. On average rev-vdW-DF2 put the 7 from the gas 0.56 eV (77%) too low, the 5 splittings on the surface 0.29 eV (31%) too low and the 3 recombinations 0.28 eV (22%) too high. In rev-vdW-DF2, 29 differences between them of over 0.2 eV (0.87 on average) were 58% off, and 86% had the right sign. So rev-vdW-DF2 missed our pass mark (0.2 eV and 25%, with differences under 50% off and 85% right in sign). RPBE met it. Trends between faces are barely tested. No measured case had a halogen, a precursor or a large ligand, or was on Mo or a silicide.", "In all 26 whole reactions that were checked against tabulated enthalpies (of metal halides, carbonyls and RuO₄), all four methods put the way from the gaseous precursor to the film too far uphill, by a mean 1.6 to 1.9 eV a molecule (47% to 57% of the mean size). Their spread doesn't show this error, and how it's shared among the steps is unknown.", "A random 162 steps were searched again on PET-MAD alone, about three times as hard and from another seed. In rev-vdW-DF2 its top was over 0.1 eV lower (about 14% of a typical barrier) in 24, and that much higher in 11. Only 10 of the lower ones were converged saddles that lead to the products, and those were at most 0.5 eV lower.", "As a test of the program alone, VASP made r²SCAN+rVV10 single points on the same structures for 1099 steps of smaller fragments without spin. Its barriers differed from our DFT code's by a mean 0.004 eV (0.6% of their mean size), and by at most 0.03."], "outcome": "On the lowest proposed path DFT couldn't converge this step's saddle, so the barrier is only an estimate, which may be too high or too low. The top is no stationary point: DFT relaxed it with its reacting coordinates held where PET-MAD's path was highest, and with springs on any other bond within the adsorbate that was about to part. ", "reaction_energy_eV": {"rev-vdW-DF2": -0.08, "r²SCAN+rVV10": -0.03, "optB88-vdW": -0.08, "RPBE": -0.87, "range": "0.84 eV, 317% of their mean size (0.05 eV without RPBE)", "signs": "too near zero to tell"}, "in_rev-vdW-DF2": {"apart": {"Al(Me-amd)I2*": "Al to 3 Al; N to 1 Al (×2); C to 1 Al; I to 1 Al (×2)", "AlI2*": "Al to 2 Al; I to 1 Al", "Me-amd*": "N to 1 Al (×2)"}, "at_the_top": {"bonds_to_the_slab_Å": {"Al1–Al(s)": [2.66], "N6–Al(s)": [1.86], "C7–Al(s)": [2.12], "N12–Al(s)": [1.85], "I17–Al(s)": [2.72], "I18–Al(s)": [2.76]}, "own_bonds_Å": {"C2–N6": 1.46, "N6–C7": 1.49, "C7–C8": 1.53, "C7–N12": 1.49, "N12–C13": 1.46, "Al1–I17": 3.12, "Al1–I18": 2.95}, "bader_charge_e": -3.06, "bader_charges_e": {"Al1": 0.54, "C2": 0.33, "N6": -1.36, "C7": 0.01, "C8": 0.01, "N12": -1.38, "C13": 0.3, "I17": -0.71, "I18": -0.71}, "work_function_eV": {"clean": 3.87, "with_it": 3.92}, "largest_move_of_a_slab_atom_Å": 0.38, "wavenumbers_cm-1": "82i 25 30 34 41 69 84 102 109 125 139 157 182 196 207 214 266 276 285 329 341 356 460 557 671 749 808 987 1012 1040 1050 1076 1079 1098 1141 1171 1344 1380 1396 1400 1414 1428 1436 1447 1454 2781 2852 2889 2909 2921 2960 2964 2971 2993"}}, "notes": ["No barrier was sought between the gas and its adsorbed state."], "run_times": ["a search for a fragment's poses with the learned potential PET-MAD (108 atoms): 796 s on 16 vCPUs (AMD EPYC).", "a search for a step's saddles with the learned potential PET-MAD (108 atoms): 2,361 s on 16 vCPUs (AMD EPYC).", "rev-vdW-DF2 search for a saddle and its ends in our DFT code, with the learned potential PET-MAD choosing the steps (108 atoms): 5,987 s on 16 vCPUs (Intel Xeon).", "rev-vdW-DF2 relaxation of a slab in our DFT code (90 atoms): 31 s on 16 vCPUs (AMD EPYC).", "rev-vdW-DF2 single point on a slab in our DFT code, with a search for lower electronic states, 3 runs (90 to 108 atoms): 43 to 650 s each on 16 vCPUs (Intel Xeon).", "r²SCAN+rVV10 single point on a slab in our DFT code, with a search for lower electronic states, 2 runs (90 to 108 atoms): 135 to 184 s each on 16 vCPUs (AMD EPYC).", "optB88-vdW single point on a slab in our DFT code, with a search for lower electronic states, 2 runs (90 to 108 atoms): 32 to 47 s each on 16 vCPUs (AMD EPYC).", "RPBE single point on a slab in our DFT code, with a search for lower electronic states, 2 runs (90 to 108 atoms): 37 to 42 s each on 16 vCPUs (AMD EPYC).", "searches for saddles and their ends with a learned potential, and not DFT (108 atoms): 37 s on one shared H100.", "rev-vdW-DF2 force constants of an adsorbate by finite differences in our DFT code, 3 runs (108 atoms): 439 to 1,338 s each on 16 vCPUs (AMD EPYC, Intel Xeon)."]}